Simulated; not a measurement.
{"formula": "Th3N4", "space_group": "R-3m", "property": "Seebeck coefficient against doping and temperature", "of": {"carriers": "electrons"}, "method": {"name": "Boltzmann equation at a constant relaxation time, on r²SCAN's bands with spin–orbit coupling", "program": "The DFT code and BoltzTraP2 26.3.1", "known_error": "In our only tests with gaps over 1 eV in r²SCAN, on three oxides and TiCoSb, whose gaps reach 2.2 eV, it fell short of all 14 measured coefficients, typically by a third. Our checks add no k-points between the lines that a note describes, so a value can occasionally be off by several times what they show, above all where many bands cross near an edge, as in a supercell."}, "notes": ["Each mass is that of one parabolic band with as many electrons and the same conductivity or Seebeck coefficient.", "The values without an axis are for grains of all orientations side by side.", "While one sign of carrier conducts, the coefficient depends on how the relaxation time changes with energy, and not on its length. The second set of values has scattering in proportion to the density of states, which in doped crystals missed measurements by more, nearly always falling short, and sometimes had the wrong sign.", "The highest power factor is sought among the dopings of 10¹⁷ to 10²¹ per cm³ that give the coefficient the carriers' own sign, and leave the Fermi level within 0.5 eV of the gap.", "Doping only moves the Fermi level in the static crystal's bands, which is crude at 10²¹ per cm³. Phonon drag and polarons are left out, and whether the crystal can be so doped or so heated isn't calculated.", "The remaining notes are on the crystal's structure and ground state.", "The gap in r²SCAN is typically 20 to 30% too narrow, by our tests."], "values": {"net_doping_per_cm3": [1e+18, 1e+19, 1e+20, 1e+21], "seebeck_coefficient_microvolt_per_K": {"300 K": [-638, -440, -246, -81], "600 K": [-719, -520, -323, -138], "900 K": [-761, -563, -365, -172]}, "seebeck_coefficient_with_scattering_by_density_of_states_microvolt_per_K": {"300 K": [-597, -400, -208, -54], "600 K": [-676, -478, -282, -98], "900 K": [-718, -520, -322, -130]}, "seebeck_coefficient_by_axis_microvolt_per_K": {"a": {"300 K": [-637, -439, -245, -82], "600 K": [-720, -522, -325, -141], "900 K": [-764, -567, -369, -178]}, "c": {"300 K": [-640, -442, -248, -81], "600 K": [-716, -518, -321, -132], "900 K": [-755, -556, -358, -164]}}, "conductivity_over_relaxation_time_1e18_per_ohm_m_s": {"300 K": [0.03, 0.3, 2.9, 27], "600 K": [0.027, 0.27, 2.7, 25], "900 K": [0.024, 0.24, 2.4, 22]}, "conductivity_over_relaxation_time_by_axis_1e18_per_ohm_m_s": {"a": {"300 K": [0.027, 0.27, 2.7, 25], "600 K": [0.025, 0.25, 2.5, 23], "900 K": [0.022, 0.22, 2.2, 20]}, "c": {"300 K": [0.035, 0.35, 3.5, 33], "600 K": [0.032, 0.32, 3.2, 29], "900 K": [0.028, 0.28, 2.7, 25]}}, "undoped_seebeck_coefficient_microvolt_per_K": {"900 K": -95}, "undoped_seebeck_coefficient_with_scattering_by_density_of_states_microvolt_per_K": {"900 K": 198}, "undoped_seebeck_coefficient_by_axis_microvolt_per_K": {"a": {"900 K": 168}, "c": {"900 K": -1089}}, "undoped_conductivity_over_relaxation_time_1e18_per_ohm_m_s": {"900 K": 0.00059}, "undoped_conductivity_over_relaxation_time_by_axis_1e18_per_ohm_m_s": {"a": {"900 K": 0.0007}, "c": {"900 K": 0.00037}}, "undoped_carriers_of_each_sign_per_cm3": {"900 K": 1.3e+16}, "fermi_level_above_the_conduction_band_bottom_eV": {"300 K": [-0.13, -0.07, 0.0, 0.11], "600 K": [-0.31, -0.19, -0.07, 0.09], "900 K": [-0.52, -0.34, -0.16, 0.05]}, "conductivity_mass_in_electron_masses": {"300 K": [0.95, 0.95, 0.96, 1.0], "600 K": [1.0, 1.0, 1.0, 1.1], "900 K": [1.2, 1.2, 1.2, 1.3]}, "seebeck_mass_in_electron_masses": {"300 K": [3.1, 3.1, 3.0, 2.8], "600 K": [2.9, 2.9, 2.8, 2.7], "900 K": [2.7, 2.6, 2.6, 2.5]}, "highest_power_factor_over_relaxation_time_1e10_W_per_m_K2_s": {"300 K": 22, "600 K": 48, "900 K": 65}, "doping_at_that_power_factor_per_cm3": {"300 K": 4e+20, "600 K": 7e+20, "900 K": 1e+21}, "seebeck_coefficient_at_that_power_factor_microvolt_per_K": {"300 K": -147, "600 K": -163, "900 K": -175}, "gap_of_these_bands_eV": 1.69}, "structure": {"cell": {"a": 3.874, "c": 27.468}, "sites": [["Th", "3a", 0, 0, 0], ["Th", "6c", 0, 0, 0.2219], ["N", "6c", 0, 0, 0.1325], ["N", "6c", 0, 0, 0.377]], "relaxed_in": "r²SCAN", "starting_structure": "a measured one from the Crystallography Open Database"}, "ground_state": {"method": "r²SCAN", "program": "dft", "energy_above_hull_meV_per_atom": 0, "magnetic_order": "none"}, "notes_on_the_results": {"notes": ["The bands have a gap of 1.69 eV, against a gap of 1.78 eV without spin–orbit coupling. r²SCAN puts empty f bands too low and filled ones too high, so these results would be unreliable if the narrow f bands of Th lay near a band edge, which this calculation doesn't tell.", "Within 0.3 eV of their bottom, the conduction bands have minima at the zone-boundary point k = (0, 0.5, 1) (3 valleys). Here k is in the reciprocal axes of the conventional cell. Valleys with a barrier of under 15 meV between them count as one. Where two bands cross, the interpolation can make the crossing look like a valley.", "The sums count the calculated bands' states within 1.2 eV of the band edges, with BoltzTraP2's limit on the Fermi function's argument (fd._FD_XMAX) set to 60. For the second set, our script finds the mean squared velocity at each energy in bins of 0.005 meV, on up to eight randomly shifted k-meshes.", "BoltzTraP2 interpolated the bands from 534 k-points that symmetry leaves distinct, and misses further points near the edges by about 1 meV. The crystal's lattice planes lie up to 9.2 Å apart, so each k-point near a band edge was put on a line of 12 across the zone, at right angles to those planes. As a check, the sums were repeated with lines of half as many, and with a Fourier series that is smoother from one line to the next, each time with other random shifts. That changes the given tables of Seebeck coefficients and conductivities by 1% or less, with a coefficient's size taken as at least 86 μV/K and at most 500.", "The undoped values hang on the gap, and the coefficient above all on the assumption that electrons and holes have the same relaxation time. At 900 K the two sets disagree even in its sign, so the bands alone don't settle it. At 900 K they hold only for a perfect crystal, since a real one's defects can outnumber so few carriers. At 300 and 600 K so few carriers cross the gap that they aren't given."]}, "run_times": {"this_property": ["r²SCAN+SOC single point with band energies, 2 runs (7 atoms, 100 k-points): 8 s (bands at 49 k-points) and 17 s (bands at 157 k-points) on 16 vCPUs (AMD EPYC).", "r²SCAN+SOC single point with band energies, 2 runs (7 atoms, 100 k-points, bands at 187 k-points): 1.9 to 3.8 min each on 4 vCPUs (Intel Xeon).", "BoltzTraP2, band interpolation and Boltzmann transport, 3 runs (7 atoms, 8 bands): from 13 s (534 irreducible k-points) to 16 s (272 irreducible k-points) on 4 vCPUs (AMD EPYC), summing to 43 s.", "BoltzTraP2, band interpolation and search for valleys (7 atoms, 8 bands, 166 irreducible k-points): 3 s on 4 vCPUs (Intel Xeon).", "Together these used 32 vCPU-minutes."]}}